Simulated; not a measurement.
{"formula": "Pd8CuIn2", "space_group": "C2/m", "property": "plasma frequency and Fermi velocity", "method": {"name": "r²SCAN", "program": "The DFT code and BoltzTraP2 26.3.1", "known_error": "In our tests on 28 metals, its plasma frequencies missed the measured ones by 13% in the median and were mostly too high, most of all in the magnets Fe and FeSn, at 1.7 and 2.6 times the measured."}, "notes": ["BoltzTraP2 interpolated the bands from 7352 irreducible k-points. The sums over the Fermi surface are at 300 K, without spin–orbit coupling. The plasma frequency is Drude's, unscreened. All electrons are taken to have one mean free path λ, which isn't calculated. Correlations that make electrons heavier are left out."], "structure": {"cell": {"a": 13.966, "b": 4.094, "c": 6.24, "beta": 106.98}, "sites": [["Pd", "4i", 0.093, 0, 0.4468], ["Pd", "4i", 0.1719, 0, 0.91], ["Pd", "4i", 0.3592, 0, 0.8141], ["Pd", "4i", 0.462, 0, 0.2687], ["Cu", "2a", 0, 0, 0], ["In", "4i", 0.2801, 0, 0.3419]], "relaxed_in": "r²SCAN", "starting_structure": "a calculated one from the Alexandria database"}, "values": {"plasma_frequency_eV": 4.53, "rms_fermi_velocity_1e5_m_per_s": 5.65, "resistivity_times_mean_free_path_1e-16_ohm_m2": 15.0, "lowest_plasma_frequency_eV": 3.98, "highest_plasma_frequency_eV": 5.06, "resistivity_times_mean_free_path_along_best_axis_1e-16_ohm_m2": 13.2, "resistivity_times_mean_free_path_along_worst_axis_1e-16_ohm_m2": 17.8}, "ground_state": {"method": "r²SCAN", "program": "dft", "energy_above_hull_meV_per_atom": 62, "magnetic_order": "none"}, "notes_on_the_results": {"notes": ["The plasma frequency is 5.06 eV at 17° from the normal to the ab plane, 4.48 at 17° from a and 3.98 along b, with a root mean square of 4.53. On their own k-mesh, these sums have 0.38 states per eV and atom at the Fermi level.", "The resistivity times λ is 13.2 × 10⁻¹⁶ Ω m² at 12° from the normal to the ab plane, 14.8 at 12° from a and 17.8 along b, with a harmonic mean of 15.0."]}, "run_times": {"this_property": ["r²SCAN single point with band energies, 21 runs (11 atoms, 315 k-points): from 14 s (bands at 128 k-points) to 63 s (bands at 320 k-points) on 16 vCPUs, summing to 9.6 min.", "BoltzTraP2, band interpolation and Boltzmann transport, 4 runs (11 atoms): from 6 s (7 bands, 128 irreducible k-points) to 43 s (8 bands, 2,691 irreducible k-points) on 4 vCPUs (AMD EPYC), summing to 75 s.", "BoltzTraP2, band interpolation and Boltzmann transport (11 atoms, 8 bands, 7,352 irreducible k-points): 2.5 min on 32 vCPUs (Intel Xeon).", "Together these used 4.0 vCPU-hours."]}}